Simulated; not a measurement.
{"material": "amorphous Si₃₄Se₆₆", "nominal_atomic_percent": {"Se": 66.0, "Si": 34.0}, "how_its_cells_were_made": "A learned potential (a NEP) cooled 6 melts of about 100 atoms (starting temperature 1200 K) at 0.7 K/ps, under 0.3 GPa, and another, PET-MAD, annealed them. VASP, in r²SCAN+rVV10 without spin, then relaxed each glass's atoms and volume at 0 K. The melts were cooled under a load, which was chosen to bring six trial glasses near their measured densities. So fast a quench leaves more disorder than a real glass has, and the composition may really crystallise or unmix.", "cell": "Number 2 of 6. One cell's values scatter about the glass's.", "atoms_in_the_cell": {"Se": 66, "Si": 34}, "structure": {"method": "A learned potential's quench, last relaxed in r²SCAN+rVV10 by our DFT code.", "cubic_cell_side_angstrom": 14.649, "positions_angstrom": {"Se": [[6.96, 12.81, 2.14], [13.73, 11.72, 3.5], [10.23, 11.63, 10.12], [3.9, 9.63, 10.91], [13.93, 14.04, 1.07], [8.56, 4.51, 2.53], [5.46, 3.64, 11.72], [1.04, 8.31, 12.44], [1.0, 8.26, 8.56], [2.35, 1.48, 0.14], [5.65, 0.09, 7.33], [9.3, 10.28, 0.2], [10.54, 5.48, 10.74], [4.95, 6.97, 12.92], [5.7, 0.78, 14.24], [8.2, 5.01, 13.41], [5.79, 12.4, 10.28], [8.52, 1.51, 11.62], [2.36, 13.75, 3.32], [12.6, 12.63, 7.37], [3.41, 11.67, 7.71], [9.24, 9.27, 3.78], [5.95, 6.38, 8.59], [14.01, 11.11, 10.24], [8.72, 4.44, 9.7], [10.97, 6.8, 1.53], [12.72, 14.58, 10.68], [1.48, 9.0, 4.12], [1.15, 13.5, 12.53], [2.51, 1.82, 6.1], [11.66, 0.57, 4.75], [0.71, 4.55, 7.37], [13.89, 8.91, 0.97], [11.6, 8.49, 11.64], [10.04, 0.21, 8.28], [3.24, 7.7, 1.34], [9.31, 1.87, 0.47], [4.31, 3.5, 8.55], [10.58, 13.42, 1.82], [9.62, 7.93, 8.1], [6.46, 9.84, 7.66], [6.92, 7.13, 4.96], [12.0, 3.1, 1.97], [7.32, 3.85, 6.13], [12.41, 11.76, 13.25], [5.34, 10.37, 14.42], [7.09, 7.32, 1.24], [4.45, 1.83, 3.13], [4.64, 10.45, 3.58], [12.71, 8.43, 4.68], [0.02, 5.73, 2.71], [14.0, 5.41, 10.54], [1.88, 4.69, 13.4], [13.19, 5.58, 13.86], [7.79, 8.31, 11.04], [0.69, 2.35, 3.49], [2.91, 0.22, 9.57], [3.83, 5.51, 5.51], [4.91, 4.39, 0.78], [7.97, 0.96, 3.98], [10.47, 5.92, 5.18], [8.5, 13.23, 13.32], [13.78, 2.02, 13.12], [9.29, 12.67, 5.35], [1.88, 11.13, 0.87], [2.95, 5.95, 10.27]], "Si": [[3.86, 1.38, 7.86], [7.44, 8.12, 8.77], [11.47, 13.35, 9.22], [0.73, 12.63, 2.17], [4.89, 10.65, 9.1], [9.87, 7.65, 10.36], [1.01, 6.01, 9.08], [5.72, 2.3, 1.3], [14.09, 9.49, 3.18], [7.9, 2.36, 2.18], [14.07, 3.58, 2.02], [5.92, 4.98, 13.48], [11.96, 10.7, 11.25], [7.93, 0.76, 13.7], [0.06, 3.69, 14.41], [8.3, 5.29, 4.66], [4.45, 13.42, 8.76], [8.03, 9.31, 1.83], [2.83, 9.67, 2.41], [2.34, 1.21, 2.43], [5.95, 5.68, 6.41], [7.75, 3.65, 11.64], [8.78, 12.45, 0.79], [2.25, 8.12, 10.47], [2.87, 3.95, 6.85], [13.25, 6.76, 1.32], [10.82, 7.6, 3.66], [0.41, 6.12, 12.44], [5.18, 8.14, 0.21], [13.76, 12.83, 11.73], [6.16, 10.71, 1.89], [0.45, 0.41, 14.06], [10.93, 13.85, 6.42], [9.82, 14.25, 3.8]]}}, "density": {"method": "The volume that VASP's r²SCAN+rVV10 gave after the learned potential's quench.", "known_error": "It was about 4% under the measured density in 32 chalcogenide glasses and films.", "g_per_cm3": 3.26}, "thermal_conductivity": {"method": "Calculated by the harmonic theory of Allen and Feldman, in r²SCAN+rVV10 without spin, by our plane-wave PAW DFT code. That relaxed the cell's atoms again at its volume, to 0.003 eV/Å, and found its force constants by perturbation theory, at 300 eV and Γ. They were interpolated to 4×4×4 wavevectors, with the long-ranged forces of the Born charges. A mode's diffusivity sums its couplings to the others by the heat flux, and we gave that sum's delta function a Gaussian's standard deviation of 0.51 meV, which is four spacings of the lower half of the modes. The modes have Bose–Einstein statistics, and the structure is frozen at every temperature. Anharmonicity, the long free paths of sound waves, any electrons' heat and a film's interfaces are left out.", "known_error": "It usually reads low, and it failed its check on changes. For about 35 chalcogenide glasses and films at room temperature, it gave a median of about 0.75 of the measured value, and 0.6 to 1.15 for eight in ten. Most bulk selenides read about 0.7, as did Ge₂Sb₂Te₅, the best-measured film, while one laboratory's films and two Te-rich glasses mostly read high. It followed the changes among bulk Ge–Ga–Se glasses, but among like tellurides it did worse than assuming none. Other temperatures are unchecked, and many such glasses soften or crystallise below 600 K.", "at_300_k_w_per_m_k": 0.175, "along_x_y_and_z_at_300_k_w_per_m_k": [0.152, 0.24, 0.133], "by_temperature_w_per_m_k": {"100 K": 0.135, "150 K": 0.153, "200 K": 0.164, "250 K": 0.171, "300 K": 0.175, "400 K": 0.18, "500 K": 0.183, "600 K": 0.185}}, "dielectric_response": {"method": "Perturbation theory in r²SCAN+rVV10 by our DFT code, on one shifted k-point, with the ions' part from the harmonic modes at Γ. One soft mode can dominate that part in a cell.", "known_error": "These weren't checked against measurements, and defect levels in a quenched cell's gap can inflate them. In 99 chalcogenide cells the electronic constant was a median 6% above that of a method in VASP, and the static one 9%.", "electronic_dielectric_constant": 4.6, "static_dielectric_constant": 6.0, "mean_born_charges_e": {"Se": -1.14, "Si": 2.21}}, "run_times": ["r²SCAN+rVV10 relaxation, perturbation theory with a field and Allen–Feldman sums in our DFT code (100 atoms): 978 s on 16 vCPUs (AMD EPYC)."]}